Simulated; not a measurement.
{"formula": "NH4NaPO3F·H2O", "space_group": "Pc", "property": "lattice thermal conductivity", "of": {"temperature_K": 300}, "method": {"name": "the phonons' Boltzmann equation with three-phonon, four-phonon and isotope scattering, and wave-like tunnelling between branches, on forces from r²SCAN+rVV10", "program": "The DFT code, phono3py 4.13 and FourPhonon 1.3, with our own scripts for the force constants", "known_error": "In our tests near 300 K, some in PBEsol, crystals that were too anharmonic for this method or had imaginary modes came out at 0.3 to 4 times the measured value."}, "notes": ["An element's sites are numbered in the order in which the structure lists them.", "Wavevectors q are in the reciprocal axes of the conventional cell.", "The remaining notes are on the crystal's structure and ground state.", "The gap in r²SCAN+rVV10 is typically 20 to 30% too narrow, by our tests."], "caution": "Some of these results are doubtful; see the notes after them.", "values": {"conductivity_W_per_m_K": null}, "structure": {"cell": {"a": 4.842, "b": 8.878, "c": 7.623, "beta": 128.04}, "sites": [["Na", "2a", 0, 0.0394, 0], ["P", "2a", 0.3959, 0.2195, 0.5108], ["O", "2a", 0.067, 0.1735, 0.2853], ["O", "2a", 0.3378, 0.2222, 0.9889], ["O", "2a", 0.4387, 0.3883, 0.5517], ["O", "2a", 0.471, 0.128, 0.7024], ["N", "2a", 0.8935, 0.4476, 0.0109], ["H", "2a", -0.0213, 0.3527, 0.1092], ["H", "2a", 0.1039, 0.494, 0.5415], ["H", "2a", 0.3513, 0.1976, 0.8692], ["H", "2a", 0.5797, 0.2092, 0.1217], ["H", "2a", 0.7329, 0.4155, 0.8447], ["H", "2a", 0.7461, 0.4863, 0.5376], ["F", "2a", 0.7088, 0.1771, 0.5]], "relaxed_in": "r²SCAN+rVV10", "starting_structure": "a measured one from the Crystallography Open Database"}, "ground_state": {"method": "r²SCAN+rVV10", "program": "dft", "energy_above_hull_meV_per_atom": 18, "magnetic_order": "none"}, "notes_on_the_results": {"notes": ["The conductivity isn't settled, since the calculation gives its phonons a mean width of 15.5% of their frequencies, counting none as over 100%, which is too wide for the method, whose limit is 8%. That width may be the method's error, since the crystal has stiff bonds, with phonons up to 3608 cm⁻¹, and where such bonds swing, as in a molecular ion, this method can overstate four-phonon scattering. Without four-phonon scattering, whose calculated rates are unsure once they are so high, the mean width would be 3.7%. The fitted force constants give no imaginary phonon.", "Much of the heat would pass by tunnelling between modes, which this method overestimates in a crystal of weakly bound layers, chains or molecules. The solution itself came to 1.53 W/(m K), as a mean over directions. That and the figures below may be far off, and count as no values. In our tests, crystals that were too anharmonic mostly came out at 0.4 to 0.9 times their measured conductivities, but CuI at 4 times. The force constants were fitted to the forces in 142 randomly displaced supercells, with Born charges found by perturbation theory with r²SCAN.", "By direction, the solution came to 1.49 W/(m K) along a, 1.20 along b and 1.72 along c, and its principal values are 1.20, 1.49 and 1.89. The lowest lies along b. The lowest isn't settled, since much of it is tunnelling between modes, which this method overestimates across weakly bound layers or chains.", "The heat capacity is 2.32 MJ/(m³ K). In displacements as large as classical thermal motion's, the cubic forces are 17% of the harmonic ones. The strongest bonds set that figure, which says little of a loosely held atom. Over all the modes, most of which carry little heat, the phonons' widths are on average 15.5% of their frequencies, and would be 3.7% without four-phonon scattering. Four-phonon collisions make 35% of the scattering of those that carry the heat.", "Half of the heat is carried by phonons below 49 cm⁻¹, and nine tenths below 137, in a spectrum that reaches 3608 and whose widest gap runs from 1774 to 3079. Half is carried by free paths of over 6.3 nm, in modes that hold 0.82% of the heat capacity. Half is carried by phonons that are faster than 2.4 km/s, and half by those that live longer than 2.5 ps. These medians follow whichever modes still carry the heat, so more scattering can raise them.", "By frequency, 50% of the heat is carried below 50 cm⁻¹, and from there, in steps of 25 cm⁻¹, the shares are 30, 5, 3, 3, 2, 1 and 2%, with 4% above 225. By branch, counted from the lowest at each wavevector, the first 6 carry 25, 31, 21, 5, 2 and 1%, and the other 78 together 15%.", "These are the 8 modes with the largest shares of the heat on this mesh of 225 wavevectors, each with its number of equivalent wavevectors, its frequency, speed and lifetime, and their joint share: branch 3 at q = (0, 1/5, 0), ×2, 38 cm⁻¹, 4.8 km/s, 6.2 ps, 5.2%; branch 3 at q = (1/9, 0, −1/5), ×2, 46 cm⁻¹, 4.6 km/s, 3.8 ps, 3.7%; branch 2 at q = (1/9, 1/5, −1/5), ×4, 35 cm⁻¹, 2.9 km/s, 5.7 ps, 3.6%; branch 3 at q = (1/9, 0, 0), ×2, 51 cm⁻¹, 5.0 km/s, 2.6 ps, 3.0%; branch 2 at q = (1/9, 1/5, 0), ×4, 35 cm⁻¹, 3.0 km/s, 4.3 ps, 2.9%; branch 2 at q = (0, 1/5, 1/5), ×4, 39 cm⁻¹, 2.9 km/s, 4.1 ps, 2.5%; branch 3 at q = (1/9, 1/5, −1/5), ×4, 55 cm⁻¹, 3.7 km/s, 2.5 ps, 2.4%; branch 2 at q = (1/9, 0, −1/5), ×2, 26 cm⁻¹, 2.8 km/s, 6.2 ps, 2.3%. The modes nearest Γ also stand for the longer waves that the mesh misses, so their shares, and those of the lowest frequencies, depend on the mesh. The four-phonon rates are sampled at random, so the lifetime and share of a mode that is scattered mostly that way can be far off.", "It would be 29% higher without four-phonon scattering, the same with one isotope of each element, and the same by relaxation times. Tunnelling between modes gives 61% of it, or 0.93 W/(m K), which is left out of the shares of the heat above. Our own correction for the longest sound waves, which phono3py's mesh samples poorly, gives 7% of the conductivity. In grains of 100 nm, whose walls scatter every phonon, it is 1.47 W/(m K), or 96% as much. That includes 0.93 W/(m K) of tunnelling, which was calculated again with the walls' scattering added to the modes' widths. Of the heat in those grains, tunnelling aside, half is carried below 51 cm⁻¹ and nine tenths below 144, and the lowest three branches carry 76%. Tunnelling isn't calculated again for the mean values without four-phonon scattering and with one isotope of each element, but is held at 0.93 W/(m K).", "By the fitted force constants, the lowest optical mode at Γ is 60 cm⁻¹, moving the atoms mostly along c, with 48% of its kinetic energy on O (18% on O2 and 17% on O4), 22% on F and 18% on P; and the lowest mode of the waves that double the cell, at q = (0, 1/2, 0), is 27 cm⁻¹, with 47% of its kinetic energy on O (17% on O2 and 14% on O4), 19% on P, 15% on Na and 13% on F. Under 40 cm⁻¹ the fit can be off by tens of cm⁻¹, and can hide a weak instability. A mode can be low because its atoms are heavy, so these shares needn't show which atom is held most loosely.", "At 300 K its phonons are strongly damped. Heat then also shifts their frequencies, which is left out, and can change the value by a third or more. The widths and the four-phonon share may be too high, and the conductivity too low, since the crystal has stiff bonds, with phonons up to 3608 cm⁻¹, and where such bonds swing, as in a molecular ion, this method can overstate four-phonon scattering. Hydrogen's zero-point motion is large, and its effect on the force constants is left out. In our test, r²SCAN gave LiH 1.5 times its measured conductivity, and NaH 3 times a pressed pellet's.", "A separate calculation of its harmonic spectrum, by frozen waves, found no imaginary mode at its own wavevectors."]}, "run_times": {"this_property": ["Drawing of randomly displaced supercells: 8 s on 4 vCPUs (AMD EPYC).", "r²SCAN+rVV10 single point, 146 runs: from 6 s (112 atoms, 3 k-points) to 18 s (140 atoms, 6 k-points) on 16 vCPUs, summing to 25 min.", "r²SCAN DFPT permittivity and Born charges with their ground state (28 atoms, 36 k-points, further k-points of its own for the field's response): 19 s on 16 vCPUs (AMD EPYC).", "phono3py and FourPhonon, phonon Boltzmann transport with three-phonon scattering and randomly sampled four-phonon processes, after a fit of force constants to given forces (28 atoms, 225 three-phonon q-points): 19 min on 32 vCPUs (Intel Xeon).", "Together these used 17 vCPU-hours."]}}